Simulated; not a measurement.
{"formula": "AgMnSe2", "space_group": "R3m", "property": "lattice thermal conductivity", "of": {"temperature_K": 300}, "method": {"name": "the phonons' Boltzmann equation with three-phonon, four-phonon and isotope scattering but none by electrons or spins, and wave-like tunnelling between branches, on forces from r²SCAN", "program": "The DFT code, phono3py 4.13 and FourPhonon 1.3, with our own scripts for the force constants", "known_error": "In our tests near 300 K, some in PBEsol, crystals that were too anharmonic for this method or had imaginary modes came out at 0.3 to 4 times the measured value."}, "notes": ["The crystal is taken as perfectly ordered, and any mixing of its elements on one kind of site, as in a solid solution, would usually lower the conductivity, and greatly if their masses differ widely.", "An element's sites are numbered in the order in which the structure lists them.", "The supercells' electrons are smeared by 0.2 eV, which weakens any anomaly that comes from the Fermi surface.", "Wavevectors q are in the reciprocal axes of the conventional cell.", "The remaining notes are on the crystal's structure and ground state.", "Without a U, r²SCAN can turn an insulating sulfide or selenide with moments into a metal, as r²SCAN did GaV₄S₈ in our tests, though most such metals had no gap in HSE06 either.", "r²SCAN can give a metal moments that are too large, or that the real one lacks, and can choose the wrong order."], "caution": "Some of these results are doubtful; see the notes after them.", "structure": {"cell": {"a": 3.787, "c": 21.099}, "sites": [["Ag", "3a", 0, 0, 0], ["Mn", "3a", 0, 0, 0.1501], ["Se", "3a", 0, 0, 0.4128], ["Se", "3a", 0, 0, 0.8803]], "relaxed_in": "r²SCAN", "starting_structure": "a calculated one from the Alexandria database"}, "values": {"conductivity_W_per_m_K": null}, "ground_state": {"method": "r²SCAN", "program": "dft", "energy_above_hull_meV_per_atom": 30, "magnetic_order": "ferromagnetic"}, "notes_on_the_results": {"notes": ["The conductivity isn't settled, since at 300 K the calculated widths of its phonons are on average 25.4% of their frequencies, counting none as over 100%, and we trust this perturbation theory only up to 8%. The fitted force constants give no imaginary phonon.", "The solution itself came to 0.44 W/(m K), as a mean over directions. That and the figures below may be far off, and count as no values. In our tests, crystals that were too anharmonic mostly came out at 0.4 to 0.9 times their measured conductivities, but CuI at 4 times. The force constants were fitted to the forces in 150 randomly displaced supercells, without the long-range forces of Born charges, which need a gap.", "By direction, the solution came to 0.45 W/(m K) in the plane of a and b, and 0.43 along c.", "The forces are those of the ferromagnetic state that was calculated, at 0 K. Heat that the spins carry is left out, and so is their scattering of phonons. That scattering would lower the lattice's part, above all where the spins are disordered. In r²SCAN the crystal has no gap, or one of under 0.1 eV. Heat that electrons carry, which is most of a good metal's, is left out, and so is their scattering of phonons. In our test, InAs, InSb and black phosphorus, whose calculated gaps are under 0.1 eV, came within 13% of their measured conductivities. Cu, TiC and θ-TaN came within 15% of the lattice's part in published calculations that have that scattering, but W was 4 times as high. Al was about 2 to 3.5 times as high as published even without it. TiN, HfN, TaC and NbC, which were checked for their high values, were 4 to 9 times as high as published lattice parts.", "The heat capacity is 1.83 MJ/(m³ K). In displacements as large as classical thermal motion's, the cubic forces are 26% of the harmonic ones. The strongest bonds set that figure, which says little of a loosely held atom. Over all the modes, most of which carry little heat, the phonons' widths are on average 25.4% of their frequencies. Four-phonon collisions make 47% of the scattering of those that carry the heat.", "Half of the heat is carried by phonons below 24 cm⁻¹, and nine tenths below 126, in a spectrum that reaches 237 and whose widest gap runs from 208 to 225. Half is carried by free paths of over 3.1 nm, in modes that hold 0.60% of the heat capacity. Half is carried by phonons that are faster than 1.6 km/s, and half by those that live longer than 2.6 ps. These medians follow whichever modes still carry the heat, so more scattering can raise them.", "By frequency, in steps of 20 cm⁻¹ from zero, the shares of the heat are 44, 15, 4, 15, 9, 3, 3, 1 and 2%, with 5% above 180. By branch, counted from the lowest at each wavevector, the first 6 carry 22, 26, 15, 12, 12 and 1%, and the other 6 together 12%.", "These are the 8 modes with the largest shares of the heat on this mesh of 3,969 wavevectors, each with its number of equivalent wavevectors, its frequency, speed and lifetime, and their joint share: branch 2 at q = (1/21, 0, 0), ×6, 9 cm⁻¹, 1.8 km/s, 52 ps, 9.0%; branch 1 at q = (1/21, 0, 1/3), ×6, 12 cm⁻¹, 2.0 km/s, 18 ps, 3.8%; branch 3 at q = (1/21, 0, 0), ×6, 17 cm⁻¹, 3.4 km/s, 6.1 ps, 3.6%; branch 2 at q = (1/21, 0, 1/3), ×6, 13 cm⁻¹, 1.7 km/s, 21 ps, 3.1%; branch 2 at q = (0, 1/21, 1/3), ×6, 14 cm⁻¹, 1.8 km/s, 17 ps, 2.8%; branch 1 at q = (1/21, 1/21, 1/3), ×12, 15 cm⁻¹, 1.8 km/s, 9.1 ps, 2.2%; branch 3 at q = (1/21, 0, 1/3), ×6, 27 cm⁻¹, 3.8 km/s, 2.9 ps, 2.1%; branch 2 at q = (1/21, 1/21, 0), ×6, 16 cm⁻¹, 1.7 km/s, 17 ps, 2.0%. The modes nearest Γ also stand for the longer waves that the mesh misses, so their shares, and those of the lowest frequencies, depend on the mesh. The four-phonon rates are sampled at random, so the lifetime and share of a mode that is scattered mostly that way can be far off.", "It would be 84% higher without four-phonon scattering, the same with one isotope of each element, and the same by relaxation times, which treat every collision as resisting the flow. Tunnelling between modes gives 48% of it, or 0.21 W/(m K), which is left out of the shares of the heat above. Our own correction for the longest sound waves, which phono3py's mesh samples poorly, gives 7% of the conductivity. In grains of 100 nm, whose walls scatter every phonon, it is 0.41 W/(m K), or 93% as much. That includes 0.21 W/(m K) of tunnelling, which was calculated again with the walls' scattering added to the modes' widths. Of the heat in those grains, tunnelling aside, half is carried below 28 cm⁻¹ and nine tenths below 136, and the lowest three branches carry 57%. Tunnelling isn't calculated again for the mean values without four-phonon scattering and with one isotope of each element, but is held at 0.21 W/(m K).", "By the fitted force constants, the lowest optical mode at Γ is 44 cm⁻¹, moving the atoms mostly perpendicular to c, with 62% of its kinetic energy on Ag, 26% on Se (24% on Se2) and 12% on Mn; and the lowest mode of the waves that double the cell, at q = (0, 0, 3/2), is 19 cm⁻¹, moving the atoms mostly perpendicular to c, with 56% of its kinetic energy on Ag, 33% on Se (21% on Se1 and 12% on Se2) and 11% on Mn. Under 40 cm⁻¹ the fit can be off by tens of cm⁻¹, and can hide a weak instability. A mode can be low because its atoms are heavy, so these shares needn't show which atom is held most loosely.", "At 300 K its phonons are strongly damped. Heat then also shifts their frequencies, which is left out, and can change the value by a third or more.", "A separate calculation of its harmonic spectrum, by frozen waves, found no imaginary mode at its own wavevectors.", "The remaining notes are on the crystal's structure and ground state.", "The Mn ions lie on a symmetry axis and, by a rough count from the net moment, may have their d level partly filled, and no run started from a Jahn–Teller distortion that alternates from ion to ion. So r²SCAN could have missed a gap that needs such a distortion, or an order of the orbitals or charges."]}, "run_times": {"this_property": ["Drawing of randomly displaced supercells: 1 s on 4 vCPUs (Intel Xeon).", "r²SCAN single point, 154 runs (spin-polarised): from 23 s (16 atoms, 48 k-points) to 2.6 min (32 atoms, 4×4×4 k-mesh) on 16 vCPUs, summing to 2.6 h.", "phono3py and FourPhonon, phonon Boltzmann transport with three-phonon scattering and randomly sampled four-phonon processes, after a fit of force constants to given forces (4 atoms, 3,969 three-phonon q-points): 3.1 min on 16 vCPUs (Intel Xeon).", "Together these used 42 vCPU-hours."]}}